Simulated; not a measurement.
{"formula": "MgAl2Se4", "space_group": "R-3m", "property": "point defect", "of": {"defect": "Mg vacancy"}, "method": {"name": "HSE06 supercell at one k-point, with the atoms held where r²SCAN+rVV10 left them after a search in PBEsol, and corrected for its size", "program": "VASP 6.6.1, with our DFT code for the band gap and the permittivities, and pydefect 0.10.1 for the correction", "known_error": "This sort of defect wasn't checked systematically, but donors' levels deeper than 0.1 eV were 0.3 eV from measured ones on average, and anion vacancies' 0.5 eV; it binds localised holes less deeply than our study in r²SCAN, by up to 2 eV in the widest gaps."}, "notes": ["Charges from +2 to −2 were calculated, in a supercell of 49 atoms whose images lie 10.3 Å apart. There, at one mean-value k-point, away from Γ, VASP relaxed 21 defect structures with PBEsol, and then, with r²SCAN+rVV10, the best at each charge that the defect held. A relaxation stops, often at its first step in the second functional, once it is predicted to gain under 4 meV more in the first or 8 meV in the second, and that gain is counted. One that runs out of steps may have up to 50 meV left. The size correction (after Kumagai and Oba) uses a static permittivity of 6.4 to 9.0 by axis.", "VASP then ran HSE06 on six of the defect's structures and on the perfect cell, with the atoms held. Those are the states that were stable in r²SCAN or might become so, and the hybrid hasn't tested any other charge. The valence-band top is the perfect cell's highest level, moved by r²SCAN's step from its k-point to the true top, and the gap of 2.1 eV is HSE06's by our DFT code.", "At a charge of 0 or above, the vacancy's holes can bond the anions around it in many ways. So further starting structures brought those anions together, or moved one towards the empty site. The most promising new structures, if any, were also relaxed in r²SCAN+rVV10, and count where it finds them clearly lower. A still lower one isn't ruled out.", "The remaining notes are on the crystal's structure and ground state.", "The gap in r²SCAN+rVV10 is typically 20 to 30% too narrow, by our tests."], "caution": "Some of these results are doubtful; see the notes after them.", "values": {"host_band_gap_eV": 2.08, "stable_charges": null, "transition_levels": [{"charges": "+1/-1", "above_valence_band_eV": null, "below_conduction_band_eV": null}, {"charges": "-1/-2", "above_valence_band_eV": 0.98, "below_conduction_band_eV": 1.1}]}, "structure": {"cell": {"a": 3.875, "c": 38.693}, "sites": [["Mg", "3a", 0, 0, 0], ["Al", "6c", 0, 0, 0.2372], ["Se", "6c", 0, 0, 0.1234], ["Se", "6c", 0, 0, 0.2962]], "relaxed_in": "r²SCAN+rVV10", "starting_structure": "a calculated one from the Materials Project"}, "ground_state": {"method": "r²SCAN+rVV10", "program": "our DFT code", "energy_above_hull_meV_per_atom": 23, "magnetic_order": "none"}, "notes_on_the_results": {"notes": ["At a charge of 0 it was run only without spin, between two states that have spin. So a lower state there may have been missed, and the level that skips it isn't settled.", "As the Fermi level rises through the gap, the defect's charge seems to go from +1 to −1, then −2. (+1/−1) isn't settled, and came out 0.49 eV above the valence-band top and 1.59 eV below the conduction-band bottom. It takes more than one electron at once, but there the charge 0 lies 0.08 eV higher, so near that a negative U isn't shown. (−1/−2) lies 0.98 eV above the valence-band top and 1.10 eV below the conduction-band bottom.", "Counting from the valence-band top, the study from r²SCAN+rVV10's energies, in the same gap, has (+1/0) at 0.14 eV; (0/−1) unsettled at 0.46 eV; (−1/−2) at 1.24 eV. That study's energy at a charge of −1 isn't plain r²SCAN's, whose self-interaction tends to spread a carrier. The trapped hole's energy is taken from its orbital, as calculated in the same structure without that carrier.", "At a charge of −2, its 6 nearest Se (at first 2.66 Å away) move about 0.05 Å inwards. At a charge of −1, with one unpaired electron and 58% of the atoms' spin on four Se, its 6 nearest Se (at first 2.66 Å away) move about 0.1 Å inwards. At a charge of +1, with one unpaired electron and 64% of the atoms' spin on two Se, its 6 nearest Se (at first 2.66 Å away) move by up to 0.4 Å inwards, and two Se have formed a bond of 2.44 Å.", "With self-interaction taken out, the study in r²SCAN traps a hole 1.24 eV from the valence-band top, at a charge of −1. Methods can differ by half an eV or more on such a carrier, even on one structure.", "The study in r²SCAN has these doubts, which the hybrid hasn't tested. With the Fermi level at the valence-band top, Al on Mg's site and a distant vacancy of Al together cost 1.5 eV less, so there this vacancy may turn into such a pair.", "In r²SCAN another spin lay about as low at a charge of 0. The hybrid wasn't run with that spin, so such a charge may be more stable than it seems here.", "The remaining notes are on the crystal's structure and ground state.", "The crystal lies 23 meV per atom above another structure of this formula, one built by analogy with a form of ZnAl₂Se₄, in space group I-4."]}, "run_times": {"this_property": ["Our DFT code, r²SCAN single point, 2 runs (7 atoms): 10 s (256 k-points) and 11 s (64 k-points) on 4 vCPUs.", "Our DFT code, r²SCAN single point with band energies, 3 runs (7 atoms): from 6 s (128 k-points, bands at 4 k-points) to 9 s (64 k-points, bands at 59 k-points) on 4 vCPUs, summing to 23 s.", "Our DFT code, HSE06 single point with band energies (7 atoms, 64 k-points, bands at 2 k-points): 21 s on 16 vCPUs (AMD EPYC).", "Our DFT code, r²SCAN DFPT Γ-point phonons, permittivity and Born charges with their ground state (7 atoms, 98 k-points, 392-point k-mesh for the density and further k-points of its own for the field's response): 3.4 min on 4 vCPUs (Intel Xeon Platinum 8259CL).", "pydefect, finite-size charge corrections, 32 runs: 2 to 3 s each on 4 vCPUs, summing to 72 s.", "Its runs, timed or not, include those on the perfect crystal, and the semilocal search for the defect's structures."]}}